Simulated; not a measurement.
{"formula": "CdZnTe2", "space_group": "R3m", "property": "point defect", "of": {"defect": "N on Te's site", "site": ["Te", "3a", 0, 0, 0.6176]}, "method": {"name": "r²SCAN+rVV10 supercell at one k-point, searched from several starting structures in PBEsol, corrected for its size, and set against HSE06's band edges", "program": "VASP 6.6.1, with our DFT code for the band edges and the permittivity, and pydefect 0.10.1 for the correction", "known_error": "Twenty-four acceptors' levels were 0.26 eV from measured ones on average, and mostly too deep; formation energies were 0.5 eV off for Schottky and Frenkel pairs, nearly all in halides, and a like calculation of neutral oxygen vacancies was 0.8 eV off."}, "notes": ["Charges from +1 to −1 were calculated, in a supercell of 48 atoms whose images lie 11.8 Å apart. There, at one mean-value k-point, away from Γ, VASP relaxed eleven defect structures with PBEsol, and then, with r²SCAN+rVV10, the best at each charge that the defect held. A relaxation stops, often at its first step in the second functional, once it is predicted to gain under 4 meV more in the first or 8 meV in the second, and that gain is counted. One that runs out of steps may have up to 50 meV left. The size correction (after Kumagai and Oba) uses a static permittivity of 10.5 to 10.7 by axis. Of two sites it is on the one that is lowest at a charge of −1, by 0.35 eV in PBEsol. Its other charges were started only there, and on another site its levels may differ.", "N₂ is taken as no richer than at 1000 K and 1 bar, and all else is at 0 K.", "Only the nearest neighbours are listed, so longer bonds may be left out.", "The remaining notes are on the crystal's structure and ground state.", "The gap in r²SCAN+rVV10 is typically 20 to 30% too narrow, by our tests.", "With spin–orbit coupling a gap in r²SCAN+rVV10 is usually too narrow, so it needn't be nearer the real one than the gap without."], "caution": "Some of these results are doubtful; see the notes after them.", "values": {"host_band_gap_eV": 1.69, "stable_charges": [0, -1], "transition_levels": [{"charges": "0/-1", "above_valence_band_eV": 0.06, "below_conduction_band_eV": 1.62, "kind": "shallow acceptor"}], "formation_energy_with_fermi_level_at_valence_band_top_eV": {"0": 2.8, "-1": 2.86}, "formation_energy_with_fermi_level_in_mid_gap_eV": 2.02, "growth_for_these_energies": {"favours_the_defect": "most", "chemical_potentials_from_elements_at_0_K_eV": {"N": -1.03, "Te": -1.03}, "in_equilibrium_with": ["the phases into which the crystal would decompose, in its place", "elemental Cd", "N₂ gas at 1000 K and 1 bar", "solid CdTe from the Materials Project"]}}, "structure": {"cell": {"a": 4.446, "c": 21.933}, "sites": [["Cd", "3a", 0, 0, 0], ["Zn", "3a", 0, 0, 0.4977], ["Te", "3a", 0, 0, 0.128], ["Te", "3a", 0, 0, 0.6176]], "relaxed_in": "r²SCAN+rVV10", "starting_structure": "a calculated one from the Alexandria database"}, "ground_state": {"method": "r²SCAN+rVV10", "program": "our DFT code", "energy_above_hull_meV_per_atom": 21, "magnetic_order": "none"}, "notes_on_the_results": {"notes": ["Aligned by the mean electrostatic potential, HSE06's valence-band top lies 0.23 eV below r²SCAN+rVV10's, and its conduction-band bottom 0.22 eV above r²SCAN+rVV10's, whose gap is 1.24 eV with the supercell's settings. These values leave out spin–orbit coupling, which narrows the ground state's gap by 0.27 eV. Unless it is said below, a deep level stays put while those edges move, so its depth changes by that edge's shift.", "The level (0/−1) is shallow: no deeper state of its hole was found by a search that began in PBEsol, and a hydrogen-like model with a calculated band mass of 0.53 free-electron masses binds it by roughly 0.064 eV.", "At a charge of −1, it has 1 Zn at 1.93 Å and 3 Cd at 2.19 Å, where Te had 1 Zn at 2.63 Å and 3 Cd at 2.78 Å, and one Zn atom has moved 0.7 Å towards the defect's site.", "These energies put the crystal 21 meV per atom above its competing phases of other formulas, which is within the functional's error, so it is taken as level with them, which narrows the chemical potentials' range or fixes them.", "With the Fermi level at the valence-band top, the formation energy is 3.80 eV at a charge of +1. By these runs that charge is never stable, and in a larger cell the defect may not keep it.", "The remaining notes are on the crystal's structure and ground state.", "Another structure of this formula, one from the Materials Project in space group I-42d, lies 18 meV per atom below the crystal."]}, "run_times": {"this_property": ["Our DFT code, r²SCAN single point, 2 runs (4 atoms): 6 s (108 k-points) and 7 s (338 k-points) on 4 vCPUs (AMD EPYC).", "Our DFT code, r²SCAN single point with band energies, 3 runs (4 atoms): from 4 s (108 k-points, bands at 3 k-points) to 15 s (196 k-points, bands at 4 k-points) on 4 vCPUs (AMD EPYC), summing to 27 s.", "Our DFT code, HSE06 single point (4 atoms, 108 k-points): 17 s on 16 vCPUs (AMD EPYC).", "Our DFT code, r²SCAN DFPT Γ-point phonons, permittivity and Born charges with their ground state (4 atoms, 196 k-points, 784-point k-mesh for the density and further k-points of its own for the field's response): 33 s on 16 vCPUs (AMD EPYC).", "pydefect, finite-size charge corrections, 10 runs: 3 s each on 4 vCPUs (AMD EPYC), summing to 30 s.", "Its runs, timed or not, include those on the perfect crystal, and any on an element, but not those behind its hull of competing phases."]}}